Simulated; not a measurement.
{"material": "amorphous SiO₂/largely crystalline HfO₂ with an oxide layer of Nb, at 3.6×10¹⁴ cations/cm²", "family": "thinner and thicker dipole layers between amorphous silica and largely crystalline hafnia", "design": {"dopant": "Nb", "codopant": null, "share": 50, "cations": 4}, "added_cations_1e14_per_cm2": {"Nb": 3.63}, "method": "Learned potentials made this structure. NEP89 quenched the two films, and PET-MAD relaxed them, and then, with every mass set to 25 u, melted the middle of the stack at 5000 K, held it at 3200 K for 4.5 ps, cooled it to 1400 K in 9 ps and then to 100 K, and relaxed it. r²SCAN at 500 eV (PAW, Γ point, dipole correction) then relaxed it for up to 12 steps, towards 0.12 eV/Å. Atoms tagged 0 stayed where the potentials put them, and those tagged 2 moved as one body. The undoped stacks' and crystalline oxides' values were calculated beforehand in the DFT code, with the same PAW files. A threshold shift is the vacuum step of a blank, which is the same stack with a layer of HfO₂, less this stack's. The blank's layer has as many cations as this one. What HSE06 adds to the blank is taken from a blank with eight. No cell was tested for whether bonds still join the silica to the hafnia.", "check_against_measurements": "At this dose the method failed its check. With La, Al and Y, mean shifts from the blank were 0.165 V off, where predicting no shift gives 0.166, though the three came out in the measured order. From the stack with no layer, which wasn't the check's zero, they were 0.05 V off. The measured values were interpolated or scaled from other doses, and the other elements and quantities are unchecked at this one. No measured shift was compared for Nb.", "limits": "There is no silicon channel, gate metal or fixed charge, and the layer was put at the interface by hand. The potentials have no explicit long-range electrostatics. PET-MAD's energies favour large dipoles more than r²SCAN's do, so it probably exaggerates differences between layers. The slab's free faces can set its gap. The melt's height is fixed by an assumed volume for each oxide, which the added thickness mostly repeats.", "note": "This is one small glass. Its step scatters from glass to glass by 0.6 to 1.2 V, depending on the layer, so only the mean of many is a prediction. A state's shares are as the DFT code divides it among the atoms, and another division would give other shares.", "zero_of_the_shifts": "The blank only adds HfO₂ to HfO₂, which should shift nothing, yet its vacuum step lies 0.21 ± 0.05 V from that of the stack with no layer, for an unknown cause. So the zero of these shifts is unsure by about that much, and those from the blank were mostly more negative than the measured ones.", "threshold_shift_of_all_cells_V": {"mean": -0.245, "standard_error": 0.067, "cells": 128, "mean_from_the_stack_with_no_layer": -0.032}, "r2SCAN": {"vacuum_step_hafnia_less_silica_eV": 0.32, "slab_gap_eV": 2.914, "highest_filled_state_shares": {"Si": 0.0, "O": 0.95, "Hf": 0.05, "Nb": 0.0}, "lowest_empty_state_shares": {"Si": 0.0, "O": 0.33, "Hf": 0.05, "Nb": 0.61}, "threshold_shift_V": -1.666, "largest_force_left_eV_per_angstrom": 0.104, "dopants": {"Nb": {"effective_coordination_number": 4.23, "oxygen_bond_angstrom": 1.875, "share_of_its_oxygens_on_Si": 0.17, "share_of_its_oxygens_on_Hf": 0.89}}, "Si_O_Si_bridges": 44, "oxygens_on_one_Si": 7, "O_O_bonds": 0}, "structure_from_the_learned_potentials": {"cell_angstrom": [10.5, 10.5, 28.0], "elements": "Si O Si O O Si Si O Si O O O O Si O Si O O O O Si O Si O O Si Si Si O O O O Si O O Si O O O Si O O O Si O Si O O O O O O O Si Si O O O O O O O Si Si Si O Si O O Si O O Hf Hf Hf Hf Hf O O O Hf Hf O Hf Hf O O O O O O Hf O O O O O O Hf Hf O Hf O O O O O O Hf O O O Hf O Hf O Hf Hf O O O O O Hf O Hf O O O O O Hf Hf O Hf Hf O O O O O O O O O O O O Nb O O O O O Nb Nb Nb O", "tags": "11110010100100000000010111100001010100101010001010110011000111111111001122212222211122112112121211111212111212122212112122121212122112212111212211111111111111", "positions_angstrom": [[6.978, 4.765, 8.975], [2.649, 1.993, 12.092], [10.32, 0.139, 14.057], [9.42, 9.227, 14.173], [0.617, 8.298, 5.675], [5.634, 7.336, 8.356], [4.886, 3.482, 10.626], [6.863, 6.361, 8.806], [8.181, 8.85, 13.08], [8.092, 10.269, 7.752], [0.619, 5.64, 5.811], [5.017, 8.07, 9.669], [3.835, 1.949, 5.185], [0.667, 4.243, 6.641], [4.625, 6.351, 7.53], [8.202, 0.136, 6.157], [4.425, 3.103, 7.427], [7.179, 9.641, 5.345], [0.771, 4.534, 8.24], [8.822, 2.155, 8.386], [4.677, 1.736, 8.265], [5.467, 4.28, 9.373], [8.435, 2.931, 7.019], [2.486, 8.742, 9.454], [6.118, 2.941, 11.506], [2.136, 6.506, 11.713], [2.984, 1.031, 10.892], [1.352, 7.004, 6.271], [7.817, 1.752, 6.034], [5.42, 7.312, 5.184], [9.778, 3.491, 6.319], [10.451, 9.184, 10.139], [3.579, 0.453, 5.828], [8.492, 2.506, 12.117], [2.006, 3.444, 6.209], [3.734, 8.627, 10.482], [9.753, 10.49, 5.677], [1.272, 7.04, 7.905], [3.41, 7.533, 11.636], [5.799, 8.831, 5.75], [3.89, 10.17, 11.068], [2.869, 7.014, 5.723], [1.392, 10.419, 14.305], [7.788, 0.97, 8.8], [6.238, 1.427, 8.589], [0.658, 9.84, 6.173], [7.915, 4.345, 10.23], [2.009, 0.063, 5.618], [10.031, 6.575, 9.792], [0.725, 9.852, 7.782], [8.246, 0.615, 10.284], [7.321, 3.239, 14.774], [3.978, 0.544, 7.406], [3.627, 3.347, 6.031], [10.094, 7.792, 10.905], [1.753, 0.671, 9.895], [5.976, 8.555, 7.343], [4.214, 4.76, 5.432], [7.401, 4.099, 7.542], [0.836, 7.459, 11.872], [8.776, 8.015, 11.804], [4.07, 2.073, 9.855], [7.545, 3.765, 11.731], [0.869, 5.957, 9.059], [8.619, 0.918, 11.832], [3.903, 4.283, 11.547], [1.212, 9.737, 9.302], [7.486, 4.957, 12.8], [4.566, 9.791, 5.267], [4.319, 6.324, 5.927], [10.082, 0.604, 12.505], [1.962, 5.771, 10.248], [6.864, 4.328, 21.284], [9.451, 2.575, 22.383], [4.201, 9.577, 22.376], [5.78, 2.725, 18.371], [9.453, 9.574, 22.38], [8.304, 0.828, 22.808], [5.455, 6.076, 20.8], [2.733, 6.077, 20.996], [1.617, 4.328, 21.287], [0.42, 5.965, 18.728], [0.361, 2.757, 17.416], [2.287, 2.56, 18.29], [9.45, 6.073, 22.382], [5.495, 4.33, 22.759], [4.544, 2.026, 13.85], [6.646, 4.352, 19.202], [0.244, 7.83, 22.749], [3.927, 3.821, 17.759], [2.889, 9.559, 17.838], [1.617, 7.828, 21.279], [7.858, 2.443, 17.49], [8.303, 4.328, 22.811], [0.524, 6.103, 16.696], [0.244, 4.323, 22.757], [9.159, 5.186, 18.563], [6.587, 0.63, 19.105], [9.65, 7.783, 16.041], [6.961, 5.26, 14.754], [1.594, 4.378, 19.11], [6.866, 7.822, 21.281], [6.23, 4.638, 16.785], [2.73, 2.58, 20.999], [9.616, 8.047, 18.156], [2.495, 1.399, 16.499], [4.076, 1.494, 18.824], [0.206, 2.57, 20.801], [3.377, 3.548, 13.344], [7.985, 6.074, 20.989], [7.063, 7.635, 19.065], [5.451, 2.586, 20.8], [6.867, 0.828, 21.281], [2.73, 9.578, 20.988], [4.546, 10.116, 18.912], [5.493, 0.829, 22.748], [0.772, 9.469, 18.562], [7.717, 9.385, 18.331], [8.304, 7.82, 22.808], [7.093, 7.998, 13.889], [7.98, 2.579, 20.994], [3.054, 7.831, 22.806], [1.496, 0.831, 19.163], [4.201, 2.579, 22.385], [1.492, 7.711, 19.196], [1.615, 0.827, 21.281], [6.644, 0.121, 14.874], [3.054, 0.826, 22.807], [0.742, 9.226, 16.504], [0.203, 9.579, 20.795], [5.495, 7.828, 22.752], [5.975, 8.77, 15.514], [4.307, 5.127, 16.2], [3.053, 4.331, 22.816], [4.202, 6.078, 22.385], [7.438, 5.816, 18.07], [5.453, 9.573, 20.792], [7.911, 8.867, 16.422], [5.611, 6.772, 15.746], [4.925, 4.607, 14.369], [0.21, 6.073, 20.802], [9.43, 0.18, 18.167], [0.244, 0.822, 22.755], [7.977, 9.575, 20.999], [2.467, 4.167, 15.168], [7.668, 10.304, 12.542], [5.376, 1.908, 16.57], [0.204, 7.022, 14.422], [2.478, 10.171, 15.929], [4.064, 9.518, 15.249], [2.989, 6.72, 15.809], [5.714, 9.344, 17.52], [8.298, 6.178, 16.05], [2.184, 5.527, 13.025], [9.433, 1.718, 17.036], [6.066, 1.852, 14.907], [1.543, 5.925, 15.066], [9.681, 1.129, 15.201]]}, "structure_after_r2SCAN": {"cell_angstrom": [10.5, 10.5, 28.0], "elements": "Si O Si O O Si Si O Si O O O O Si O Si O O O O Si O Si O O Si Si Si O O O O Si O O Si O O O Si O O O Si O Si O O O O O O O Si Si O O O O O O O Si Si Si O Si O O Si O O Hf Hf Hf Hf Hf O O O Hf Hf O Hf Hf O O O O O O Hf O O O O O O Hf Hf O Hf O O O O O O Hf O O O Hf O Hf O Hf Hf O O O O O Hf O Hf O O O O O Hf Hf O Hf Hf O O O O O O O O O O O O Nb O O O O O Nb Nb Nb O", "tags": "11110010100100000000010111100001010100101010001010110011000111111111001122212222211122112112121211111212111212122212112122121212122112212111212211111111111111", "positions_angstrom": [[6.97, 4.756, 8.986], [2.415, 1.884, 11.975], [10.201, -0.28, 13.967], [9.25, 8.856, 14.025], [0.617, 8.298, 5.675], [5.634, 7.336, 8.356], [4.915, 3.38, 10.622], [6.863, 6.361, 8.806], [7.994, 8.67, 12.933], [8.092, 10.269, 7.752], [0.619, 5.64, 5.811], [4.994, 8.04, 9.671], [3.835, 1.949, 5.185], [0.667, 4.243, 6.641], [4.625, 6.351, 7.53], [8.202, 0.136, 6.157], [4.425, 3.103, 7.427], [7.179, 9.641, 5.345], [0.771, 4.534, 8.24], [8.822, 2.155, 8.386], [4.677, 1.736, 8.265], [5.463, 4.259, 9.402], [8.435, 2.931, 7.019], [2.459, 8.667, 9.464], [6.175, 2.742, 11.382], [2.092, 6.454, 11.729], [2.926, 0.953, 10.824], [1.352, 7.004, 6.271], [7.817, 1.752, 6.034], [5.42, 7.312, 5.184], [9.778, 3.491, 6.319], [10.424, 9.099, 10.104], [3.579, 0.453, 5.828], [8.562, 2.378, 12.048], [2.006, 3.444, 6.209], [3.703, 8.568, 10.497], [9.753, 10.49, 5.677], [1.272, 7.04, 7.905], [3.367, 7.49, 11.662], [5.799, 8.831, 5.75], [3.848, 10.121, 11.048], [2.869, 7.014, 5.723], [1.252, 9.884, 14.173], [7.788, 0.97, 8.8], [6.238, 1.427, 8.589], [0.658, 9.84, 6.173], [7.921, 4.293, 10.215], [2.009, 0.063, 5.618], [10.018, 6.5, 9.753], [0.725, 9.852, 7.782], [8.231, 0.523, 10.252], [7.167, 2.776, 14.644], [3.978, 0.544, 7.406], [3.627, 3.347, 6.031], [10.039, 7.71, 10.866], [1.726, 0.608, 9.807], [5.976, 8.555, 7.343], [4.214, 4.76, 5.432], [7.401, 4.099, 7.542], [0.763, 7.38, 11.869], [8.641, 7.918, 11.624], [4.051, 2.01, 9.837], [7.564, 3.602, 11.676], [0.885, 5.942, 9.055], [8.592, 0.773, 11.809], [3.926, 4.093, 11.594], [1.189, 9.659, 9.29], [7.407, 4.726, 12.796], [4.566, 9.791, 5.267], [4.319, 6.324, 5.927], [10.021, 0.334, 12.458], [1.972, 5.749, 10.242], [6.654, 3.677, 21.143], [9.242, 1.924, 22.242], [3.991, 8.926, 22.234], [5.618, 2.065, 18.261], [9.244, 8.924, 22.239], [8.095, 0.177, 22.667], [5.245, 5.425, 20.659], [2.524, 5.426, 20.854], [1.408, 3.677, 21.146], [0.271, 5.306, 18.596], [0.169, 2.176, 17.357], [2.118, 1.94, 18.172], [9.241, 5.423, 22.241], [5.286, 3.68, 22.618], [4.413, 1.637, 13.553], [6.472, 3.691, 19.08], [0.035, 7.179, 22.608], [3.716, 3.275, 17.655], [2.692, 8.935, 17.682], [1.408, 7.177, 21.138], [7.609, 1.863, 17.35], [8.094, 3.677, 22.67], [0.346, 5.619, 16.586], [0.034, 3.672, 22.616], [9.018, 4.533, 18.424], [6.385, 0.017, 18.966], [9.44, 7.279, 15.933], [6.793, 4.79, 14.736], [1.426, 3.748, 18.991], [6.657, 7.172, 21.14], [6.039, 4.223, 16.721], [2.521, 1.929, 20.858], [9.366, 7.53, 18.038], [2.307, 0.829, 16.376], [3.901, 0.845, 18.648], [-0.004, 1.919, 20.66], [3.236, 3.239, 13.28], [7.776, 5.423, 20.848], [6.853, 7.042, 18.936], [5.242, 1.935, 20.658], [6.658, 0.177, 21.14], [2.521, 8.927, 20.846], [4.332, 9.463, 18.774], [5.284, 0.178, 22.607], [0.569, 8.86, 18.434], [7.52, 8.792, 18.185], [8.095, 7.17, 22.667], [6.843, 7.806, 13.606], [7.77, 1.928, 20.853], [2.844, 7.18, 22.665], [1.318, 0.196, 19.026], [3.992, 1.928, 22.244], [1.275, 7.084, 19.048], [1.405, 0.176, 21.14], [6.453, -0.281, 14.826], [2.844, 0.175, 22.666], [0.536, 8.67, 16.369], [-0.007, 8.928, 20.654], [5.285, 7.177, 22.611], [5.782, 8.306, 15.325], [4.128, 4.658, 16.194], [2.844, 3.68, 22.675], [3.993, 5.427, 22.244], [7.29, 5.211, 18.054], [5.244, 8.922, 20.651], [7.716, 8.366, 16.251], [5.46, 6.308, 15.493], [4.758, 4.067, 14.402], [0.0, 5.422, 20.661], [9.228, -0.381, 18.043], [0.035, 0.172, 22.614], [7.767, 8.924, 20.858], [2.198, 3.756, 15.019], [7.568, 10.201, 12.491], [5.116, 1.535, 16.379], [-0.02, 6.542, 14.311], [2.294, 9.604, 15.808], [3.883, 9.036, 15.07], [2.828, 6.268, 15.831], [5.504, 8.751, 17.372], [8.119, 5.671, 16.007], [2.162, 5.412, 12.978], [9.229, 1.17, 16.953], [5.854, 1.434, 14.737], [1.392, 5.536, 14.969], [9.577, 0.687, 15.119]]}, "run_times": ["melt and quench of 2 cells with the learned potential PET-MAD, 64 runs (158 atoms): 1,985 to 5,702 s each on 4 vCPUs (AMD EPYC, Intel Xeon).", "r²SCAN relaxation, 128 runs (158 atoms): 85 to 743 s each on 16 vCPUs (AMD EPYC, Intel Xeon).", "HSE06 single point, 4 runs (158 atoms): 402 to 542 s each on 16 vCPUs (AMD EPYC)."]}